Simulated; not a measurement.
{"formula": "VMnIr2", "space_group": "P4/mmm", "property": "magnetic ground state among collinear orders", "method": {"name": "r²SCAN", "program": "dft", "known_error": "On metals of V to Ni other than oxides and halides in our tests, it told rightly whether a magnet has a net moment or is an antiferromagnet in 82 of 96, made strong magnets' net moments 14% too large on average, and gave moments to 13 of 22 that have no magnetic order. Its competing phases and elements may have used any of our builds. Put on one zero, their energies agreed within 0.13 meV per atom in nine of ten, but about one magnetic run in fifty ended in another state."}, "notes": ["The moments are spins alone, and a site's is that within a sphere whose radius is about 0.4 of its atom's shortest bond.", "The values with spin–orbit coupling rest on a further run, with no atom moved and the spins started along c. All the others leave it out.", "Moments that are too large can reverse the polarisation's sign, as they do in iron.", "In our tests r²SCAN made most magnetic metals' net moments too large, a few by over half. A weak moment can be several times too large, and even a large one may not be real."], "caution": "Some of these results are doubtful; see the notes after them.", "structure": {"cell": {"a": 3.866, "c": 3.635}, "sites": [["V", "1a", 0, 0, 0], ["Mn", "1c", 0.5, 0.5, 0], ["Ir", "2e", 0, 0.5, 0.5]], "relaxed_in": "r²SCAN", "starting_structure": "a calculated one from the Open Quantum Materials Database"}, "values": {"magnetic_order": "ferrimagnetic", "kind_of_order_is_decided_in_this_method": true, "net_moment_μB_per_formula_unit": 1.87, "magnetisation_T": 0.4, "site_moments_μB": {"V": -1.1, "Mn": 3.15, "Ir": -0.04}, "spin_polarisation_at_fermi_level_percent": -45, "with_spin_orbit": {"sizes_of_spin_moments_μB": {"V": 1.09, "Mn": 3.15}, "net_spin_moment_μB_per_formula_unit": 1.89}, "without_it_on_the_same_k_points": {"sizes_of_spin_moments_μB": {"V": 1.11, "Mn": 3.15}, "net_spin_moment_μB_per_formula_unit": 1.87}, "list_of_orders": [{"order": "the ground state's order (spins opposed in all of the Mn–V pairs at 2.73 Å, none of the V–V pairs at 3.64 Å, none of the Mn–Mn pairs at 3.64 Å and none at 3.86 Å)", "energy_meV_per_magnetic_atom": 0}, {"order": "spins opposed in none of the Mn–Mn pairs at 3.64 Å and all at 3.86 Å (no moment on V)", "energy_meV_per_magnetic_atom": 67}, {"order": "spins opposed in half of the Mn–V pairs at 2.73 Å, none of the V–V pairs at 3.64 Å, none of the Mn–Mn pairs at 3.64 Å and half at 3.86 Å (0.5 μB on V)", "energy_meV_per_magnetic_atom": 80}]}, "ground_state": {"method": "r²SCAN", "program": "dft", "energy_above_hull_meV_per_atom": 40}, "notes_on_the_results": {"notes": ["By their coarse meshes of k-points, the list's energies can be several meV off.", "The polarisation is averaged over about 0.1 eV, and is negative since it favours the minority spin.", "Spins are opposed in all of the Mn–V pairs at 2.73 Å and in none of the Mn–Mn pairs at 3.63 Å.", "This is the lowest state found from nine collinear starts. The list's distances and energies, per V or Mn atom, are from rougher runs with fewer k-points, on the structure relaxed from parallel spins. Some spins of a parallel start turned over by themselves, so there is no relaxed parallel state to compare with. The list leaves out further states, from +87 up."]}}